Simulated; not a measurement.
{"formula": "GdVO3", "space_group": "Pnma", "property": "barrier to an ion's migration", "of": {"ion": "O", "charge": -2, "mechanism": "vacancy", "path": "the easiest"}, "method": {"name": "r²SCAN+U (U = 1 eV on V) in a supercell, on paths from nudged elastic bands in the learned potential PET-OMat", "program": "The DFT code, with UPET 0.3.1 and ASE 3.30 for the paths", "known_error": "For doubly charged ions in magnets we have compared only two barriers with measurements, and r²SCAN+U was within the measured range for Co in CoO, and 0.4 eV above it for Ni in NiO, where half of that came from a saddle that ended in a higher electronic state."}, "notes": ["The search ran in the learned potential PET-OMat, in a supercell of 80 atoms that repeats every 10.7 Å, with the crystal's lattice held. The vacancy is made by removing O²⁻, against a uniform background charge.", "The remaining notes are on the crystal's structure and ground state.", "In our tests on oxides, the gap in r²SCAN with a U missed measured ones by 0.5 eV on average, and was about as often too wide as too narrow.", "r²SCAN+U can choose the wrong magnetic order, or give one to a crystal that really has none."], "values": {"barrier_eV": null}, "structure": {"cell": {"a": 5.701, "b": 7.59, "c": 5.331}, "sites": [["Gd", "4c", 0.0675, 0.25, 0.4822], ["V", "4a", 0, 0, 0], ["O", "4c", 0.4626, 0.25, 0.6054], ["O", "8d", 0.1918, 0.5531, 0.6988]], "relaxed_in": "r²SCAN+U (U = 1 eV on V)", "starting_structure": "a calculated one from the Materials Project"}, "ground_state": {"method": "r²SCAN+U", "program": "dft", "energy_above_hull_meV_per_atom": 0, "magnetic_order": "ferrimagnetic"}, "notes_on_the_results": {"notes": ["No barrier is given, since with the charge of O as a simple ion, the vacancy's supercell has no gap left, so either that isn't its charge or the supercell is too small.", "As the potential relaxes it in this supercell, without DFT, the vacancy is lowest at O1. It is 0.11 eV higher at O2. In r²SCAN+U, O2 is the lowest, and O1 is 0.14 eV higher.", "Energies are counted from the vacancy's lowest form, and the potential's values, in the same supercell, are in brackets. Those values and all of the potential's other figures below come from structures that the potential relaxed and DFT didn't. The potential's figures are counted from its own lowest form, which it puts 0.11 eV below the one that is lowest in r²SCAN+U. The vacancy's hop calculated in r²SCAN+U is one from O2 to O2, of 2.86 Å, with its saddle at 0.61 eV (1.11).", "The potential's own energies, on structures that it relaxed and DFT didn't, give 1.11 eV in this supercell. Taken as they stand, DFT's give a path along c at 0.61 eV. That figure fails a check, so it may be far off, and doesn't count as a value.", "In the supercell the potential has 1.11 eV for the saddle that limits its own easiest path, and on the same structures, with no atom moved, a second potential, MACE-MPA-0, has 0.88 eV."]}, "run_times": {"this_property": ["The learned potential PET-OMat, relaxations and nudged elastic bands for a vacancy's hops, then single points of the smaller cell in MACE-MPA-0 (79 atoms, at least 9 paths, minima and saddles relaxed again with 319 atoms): 4.3 min on 16 vCPUs (AMD EPYC).", "The learned potential PET-OMat, finite-difference Hessian to precondition DFT's steps, 3 runs (79 atoms): 58 to 61 s each on 4 vCPUs (AMD EPYC), summing to 3.0 min.", "r²SCAN+U single point, 14 runs (79 atoms, 8 k-points, spin-polarised, charged cell): 78 s to 6.3 min each on 16 vCPUs (AMD EPYC), summing to 34 min.", "Together these used 10 vCPU-hours."]}}